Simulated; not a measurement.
{"formula": "NiPd2Sn6", "space_group": "P2_1/c", "property": "orbital make-up of the electronic states", "method": {"name": "r²SCAN, with Löwdin's projections of the states", "program": "our DFT code", "known_error": "In our tests on 61 crystals, our DFT code and VASP agreed within 0.05 eV on a centre and 1 point on a share nine times in ten, but another choice of orbitals often changes a share by 10 to 60% of itself, and typically moves a centre by 0.1 eV, or by 0.3 for an early metal's d and 0.7 for a metal's p."}, "notes": ["Our DFT code projects the states on free atoms' orbitals, made orthogonal by Löwdin's method, and our own script averages over energy, so counts and shares are approximate.", "A shell's centre is the mean energy of the middle 80% of its filled states, over all its element's atoms, and its marks are the means around their 10% and 90% points. Its count includes its share of the bonds, so a formally empty shell has one too.", "Energies are from the Fermi level, and states are counted down to −12 eV, or −17 for Sn 5s and Sn 5p. A shell may have gaps between its marks, so its centre is a mean and needn't be a level. Weight in a distant band can pull a mark far out, and the centre too.", "Densities of states are of both spins, and are converged to about 5%, except beside narrow peaks and in dips. Those at the Fermi level are averaged over about 0.1 eV, so beside a steep edge they take in its tail.", "The rest of the states lies in shells that aren't named, such as most elements' outer s, or in no orbital, as between the atoms. Most metals' empty p shells aren't projected on, so their neighbours' counts and shares take in part of that weight.", "These states are calculated without spin–orbit coupling, which would split Sn 5p.", "The remaining notes are on the crystal's structure and ground state.", "r²SCAN puts grey tin, the reference for Sn, about 0.1 eV per atom too far below white tin, the metal (against the real difference in Mehl et al., arXiv:2010.07168). So a metal's formation energy can be about 0.1 eV too high for each Sn atom, as our fit to measured intermetallics also finds, with a wide scatter. That changes its energy above the hull only where elemental Sn is a competing phase."], "structure": {"cell": {"a": 6.872, "b": 6.597, "c": 10.763, "beta": 128.32}, "sites": [["Ni", "2a", 0, 0, 0], ["Pd", "4e", 0.2299, 0.1707, 0.7411], ["Sn", "4e", 0.0863, 0.1649, 0.4224], ["Sn", "4e", 0.2865, 0.656, 0.4457], ["Sn", "4e", 0.4051, 0.5464, 0.7789]], "relaxed_in": "r²SCAN", "starting_structure": "a calculated one from the Alexandria database"}, "values": {"filled_shells": {"Ni 3d": {"electrons_per_atom": 9.0, "centre_eV": -2.13, "lower_mark_eV": -3.4, "upper_mark_eV": -1.2}, "Pd 4d": {"electrons_per_atom": 9.3, "centre_eV": -3.55, "lower_mark_eV": -5.0, "upper_mark_eV": -2.1}, "Sn 5s": {"electrons_per_atom": 1.5, "centre_eV": -7.13, "lower_mark_eV": -10.1, "upper_mark_eV": -1.9}, "Sn 5p": {"electrons_per_atom": 2.5, "centre_eV": -3.51, "lower_mark_eV": -8.2, "upper_mark_eV": -0.7}}, "states_at_the_fermi_level_per_eV_per_atom": 0.37, "mean_states_per_eV_per_atom_in_ranges_from_the_fermi_level": {"−1.5 to 0 eV": 0.49, "−0.3 to 0 eV": 0.38, "0 to 0.3 eV": 0.4, "0 to 1.5 eV": 0.41}, "shares_at_the_fermi_level_percent": {"Sn 5p": 56, "Sn 5s": 16, "Pd 4d": 11, "Ni 3d": 11, "the rest": 6}, "states_at_the_fermi_level_per_eV_per_atom_of_its_element": {"Ni 3d": 0.35, "Pd 4d": 0.19, "Sn 5s": 0.088, "Sn 5p": 0.31}}, "ground_state": {"method": "r²SCAN", "program": "our DFT code", "energy_above_hull_meV_per_atom": 88, "magnetic_order": "none"}, "notes_on_the_results": {"notes": ["Within 1.5 eV of the Fermi level the density of states, per eV and atom and averaged over about 0.1 eV, is highest (0.69) at the lower end of that range. Within 1.5 eV of the Fermi level it is lowest (0.35) at +0.60 eV."]}, "run_times": {"this_property": ["Our DFT code, r²SCAN single point with density of states (18 atoms, 150 k-points, 800-point k-mesh for the density of states): 2.4 min on 16 vCPUs (Intel Xeon)."]}}